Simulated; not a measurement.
{"formula": "Mg2NiCu", "space_group": "Fm-3m", "property": "optical response and colour of a metal", "method": {"name": "r²SCAN", "program": "dft", "known_error": "In our tests on 21 metals, its reflectance near 633 nm missed the measured one by 4 percentage points in the median, but by 19 to 28 in copper, TiN and AuAl₂, and in an earlier test by 38 in VN."}, "notes": ["The spectrum is that of independent particles, without local fields or spin–orbit coupling. The free electrons' damping isn't calculated, but taken as 0.1 eV. The transitions between bands are smeared by 0.1 eV, and their lifetimes, which would smooth peaks and dips, are left out.", "A reflectance is a flat surface's at normal incidence, and the colour is that of its mirror reflection in daylight. They and ε are means over polarisations. The film is free-standing and has that mean ε, and the sunlight is AM1.5G. The sphere is far smaller than the wavelength, and a value for a range is a mean over photon energy. The dip is the lowest clear local minimum from 390 to 750 nm, and its place is only rough.", "r²SCAN puts the filled d bands of Cu too high, so any transitions from them begin too low, in a true metal by some tenths of an eV.", "The lowest plasmon is taken as the first energy at which ε₁ rises through zero with an ε₂ under 2, or under 5 if that zero is sharp. The strongest peak of energy loss can lie far higher. Over 8 eV ε₁ often grazes zero, so the plasmon can be many eV wide, and another zero could have counted. Its energy hasn't been tested against measurement."], "values": {"unscreened_plasma_energy_of_free_electrons_eV": 7.23, "lowest_plasmon_eV": 13.87, "interband_onset_eV": null, "reflectance_percent": {"450 nm": 68, "550 nm": 67, "633 nm": 58, "650 nm": 57}, "permittivity_at_633_nm": {"ε1": -4.7, "ε2": 20}, "dip_in_reflectance": {"wavelength_nm": 670, "reflectance_percent": 57}, "interband_ε2": {"0.5 eV": 57, "0.75 eV": 26, "1 eV": 10, "1.25 eV": 9.6, "1.5 eV": 11, "2 eV": 20, "3 eV": 8.0, "5 eV": 4.3}, "plasmonic_quality_−ε1/ε2_at_633_nm": 0.24, "colour_CIELAB": {"L*": 85, "a*": -5, "b*": -2, "C*": 5}, "sunlight_absorbed_by_an_opaque_piece_percent": 27, "daylight_through_a_10_nm_film_percent": 21, "absorption_of_a_small_sphere_in_water_um2_per_um3": {"400 to 700 nm": 17, "700 to 1350 nm": 5.2}, "mean_interband_ε2_from_800_to_2500_nm": 19}, "structure": {"cell": {"a": 6.133}, "sites": [["Mg", "8c", 0.25, 0.25, 0.25], ["Ni", "4a", 0, 0, 0], ["Cu", "4b", 0.5, 0.5, 0.5]], "relaxed_in": "r²SCAN", "starting_structure": "a calculated one from the Alexandria database"}, "ground_state": {"method": "r²SCAN", "program": "dft", "energy_above_hull_meV_per_atom": 66, "magnetic_order": "none"}, "notes_on_the_results": {"notes": ["With the transitions between bands, the lowest plasmon lies at 13.87 eV, where the mean ε₁ rises through zero and ε₂, with the free electrons' part, is 0.64.", "Up to 8 eV, the mean ε₂ of the transitions between bands has a local peak of 21 at 2.1 eV. It is already over 1 at 0.3 eV, the lowest energy that is looked at, so no onset is given. A clear window, in which it stays under 1 just above the plasmon, is looked for only where the plasmon lies under 5 eV.", "Between 0.5 and 5 eV, a small sphere of it in water absorbs with its most prominent peak at 1.74 eV, where its cross-section for each volume is 13 μm² per μm³ and ε is −6.3 + 14i. By 5 eV that cross-section has risen further, to 123. The sphere's plasmon needs ε₁ near −3.5 and a small ε₂."]}, "run_times": {"this_property": ["r²SCAN single point with independent-particle optics (4 atoms, 1,024 k-points, 54 bands, k·p interpolation between the k-points): 20 s on 4 vCPUs (AMD EPYC)."]}}